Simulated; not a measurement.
{"formula": "BaAg2MgV2O8", "space_group": "P-3", "property": "point defect", "of": {"defect": "Al on Mg's site"}, "method": {"name": "HSE06 supercell at one k-point, with the atoms held where r²SCAN left them after a search in PBEsol, and corrected for its size", "program": "VASP 6.6.1, with our DFT code for the band gap and the permittivities, and pydefect 0.10.1 for the correction"}, "notes": ["Charges from +1 to −1 were calculated, in a supercell of 84 atoms whose images lie 9.5 Å apart. There, at one mean-value k-point, away from Γ, VASP relaxed twelve defect structures with PBEsol, and then, with r²SCAN, the best at each charge that the defect held. A relaxation stops, often at its first step in the second functional, once it is predicted to gain under 4 meV more in the first or 8 meV in the second, and that gain is counted. One that runs out of steps may have up to 50 meV left. The size correction (after Kumagai and Oba) uses a static permittivity of 10.4 to 16.7 by axis.", "Each charge's spin was chosen at a k-point that splits degenerate levels, and in PBEsol unless another came close there, so a higher one may be the true one. Only the nearest neighbours are listed, so longer bonds may be left out.", "In such a compound of V, HSE06's gap may be too wide as well as too narrow, and the levels' depths err with it.", "The remaining notes are on the crystal's structure and ground state.", "r²SCAN puts Cu's and Ag's filled d levels too high, so such a compound's gap is typically 0.8 to 1.5 eV too narrow, and can close."], "caution": "Some of these results are doubtful; see the notes after them.", "structure": {"cell": {"a": 5.509, "c": 7.215}, "sites": [["Ag", "2d", "1/3", "2/3", 0.3175], ["Ba", "1a", 0, 0, 0], ["Mg", "1b", 0, 0, 0.5], ["V", "2d", "1/3", "2/3", 0.7489], ["O", "2d", "1/3", "2/3", 0.9815], ["O", "6g", 0.0897, 0.3331, 0.6757]], "relaxed_in": "r²SCAN", "starting_structure": "a calculated one from the Materials Cloud three-dimensional crystals database, as copied in the data set Massive Atomic Diversity"}, "values": {"host_band_gap_eV": 4.42, "stable_charges": null, "transition_levels": [{"charges": "+1/0", "above_valence_band_eV": 3.27, "below_conduction_band_eV": 1.15}, {"charges": "0/-1", "above_valence_band_eV": null, "below_conduction_band_eV": null}]}, "ground_state": {"method": "r²SCAN", "program": "our DFT code", "energy_above_hull_meV_per_atom": 0, "magnetic_order": "none"}, "notes_on_the_results": {"notes": ["VASP then ran HSE06 on four of the defect's structures and on the perfect cell, with the atoms held. Those are the states that were stable in r²SCAN or might become so, and the hybrid hasn't tested any other charge. The valence-band top is the perfect cell's highest level, moved by r²SCAN's step from its k-point to the true top, and the gap of 4.4 eV is HSE06's by our DFT code.", "The study in r²SCAN has these doubts. At a charge of −1, but for the move of the conduction-band bottom to HSE06's, electrons are bound hardly more deeply than in the perfect crystal, if at all, and may lie on the host. So that charge isn't counted. By this method an electron also traps itself in the perfect crystal, by 0.70 eV, so no more than the rest of its depth binds it to the defect. Whether a charge more negative than 0 is stable isn't known, since that turns on an energy that this method can't give. The hybrid ran only on its structures, so a level beside a charge of −1 isn't settled here either.", "As the Fermi level rises through the gap, the defect's charge seems to go from +1 to 0, then −1. (+1/0) lies 3.27 eV above the valence-band top and 1.15 eV below the conduction-band bottom. (0/−1) isn't settled, and came out 4.12 eV above the valence-band top and 0.31 eV below the conduction-band bottom.", "Counting from the valence-band top, the study from r²SCAN's energies, in the same gap, has (+1/0) at 3.37 eV; (0/−1) unsettled at 4.15 eV. That study's energy at a charge of 0 isn't plain r²SCAN's, whose self-interaction tends to spread a carrier. The trapped electron's energy is taken from its orbital, as calculated in the same structure without that carrier. Not all of that study's levels are settled.", "At a charge of +1, it has 6 O at 1.91 Å, where Mg had 6 O at 2.08 Å. At a charge of 0, with one unpaired electron and 95% of the atoms' spin on one V, it has 6 O at 1.84 to 1.94 Å, where Mg had 6 O at 2.08 Å. At a charge of −1, with two unpaired electrons and 95% of the atoms' spin on two V, it has 6 O at 1.89 to 1.93 Å, where Mg had 6 O at 2.08 Å.", "At a charge of −1, HSE06 leaves a force of 2.0 eV/Å, net of any in the perfect cell, on an atom, so that state might gain up to some tenths of an eV by relaxing. With self-interaction taken out, the study in r²SCAN traps an electron 1.06 eV from the conduction-band bottom, at a charge of 0. Methods can differ by half an eV or more on such a carrier, even on one structure."], "on_the_method": {"known_error": "Twenty donors' levels were 0.13 eV from measured ones on average, but the eight deeper than 0.1 eV were 0.3 off and the worst 1.2."}}, "run_times": {"this_property": ["Our DFT code, r²SCAN single point (14 atoms, 4×4×4 k-mesh): 8 s on 4 vCPUs (AMD EPYC).", "Our DFT code, HSE06 single point with band energies (14 atoms, 24 k-points, bands at 2 k-points): 29 s on 16 vCPUs (AMD EPYC).", "Our DFT code, r²SCAN single point with band energies (14 atoms, 108 k-points, bands at 4 k-points): 10 s on 4 vCPUs (AMD EPYC).", "Our DFT code, r²SCAN DFPT Γ-point phonons, permittivity and Born charges with their ground state (14 atoms, 4×4×4 k-mesh, further k-points of its own for the field's response): 22 s on 16 vCPUs (AMD EPYC).", "Our DFT code, r²SCAN DFPT Γ-point phonons with their ground state (14 atoms, 192 k-points): 46 s on 16 vCPUs (AMD EPYC).", "pydefect, finite-size charge corrections, 18 runs: 2 to 5 s each on 4 vCPUs, summing to 45 s.", "Its runs, timed or not, include those on the perfect crystal, and the semilocal search for the defect's structures."]}}